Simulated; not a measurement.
{"formula": "InP", "space_group": "F-43m", "property": "piezoelectric response", "method": {"name": "r²SCAN+rVV10, from the Berry phases and stresses of strained cells, the Born charges and the vibrations at Γ, at 0 K, with the response to a field in r²SCAN", "program": "dft", "known_error": "In our tests of r²SCAN on three crystals like wurtzite, d₃₃ was 2 to 20% from the measured one, and a soft crystal's coefficients, or those whose electrons' and atoms' parts largely cancel, can be much further off."}, "notes": ["The coefficients are the independent ones of one domain, in Voigt's notation, with x along a and y in the plane of a and b. e is for a held strain, and d for a free crystal."], "caution": "Some of these results are doubtful; see the notes after them.", "values": {"largest_longitudinal_e_C_per_m2": 0.04, "largest_longitudinal_d_pC_per_N": 0.5, "largest_shear_d_pC_per_N": 0.8, "size_of_hydrostatic_d_pC_per_N": 0.0, "largest_longitudinal_g_mV_m_per_N": 4.3, "largest_thickness_coupling_k2_percent": 0.0, "largest_shear_thickness_coupling_k2_percent": 0.0, "largest_clamped_film_e31f_C_per_m2": 0.04, "largest_harvesting_figure_GPa": 0.0, "e_C_per_m2": {"e14": 0.04}, "d_pC_per_N": {"d14": 0.8}, "elastic_constants_GPa": {"C11": 99.8, "C12": 56.5, "C44": 45.7}}, "measured": ["Measured: C11 102.2 GPa (zinc blende, 300 K).", "Measured: C11 101.1 GPa.", "Measured: C11 102.2 GPa (single crystal, 298 K).", "Measured: C12 56.1 GPa.", "Measured: C12 57.6 GPa (cubic ZnS structure).", "Measured: C12 56.1 GPa (298 K).", "Measured: C44 45.6 GPa.", "Measured: C44 45.6 GPa (zincblende, 300 K).", "Measured on InP (zincblende, F-43m): piezoelectric coefficient d14 -1.8 pC/N (single crystal, 300 K, Fe-doped).", "Measured on InP (zincblende, F-43m): piezoelectric coefficient d14 0.87 pC/N (300 K, magnitude only, sign undetermined; converted from measured e14 using c44; Cr-doped n-type, ultrasonic attenuation).", "Measured: piezoelectric coefficient e14 -0.04 C/m².", "Measured: piezoelectric coefficient e14 0.04 C/m² (zincblende, magnitude only)."], "structure": {"cell": {"a": 5.886}, "sites": [["In", "4a", 0, 0, 0], ["P", "4c", 0.25, 0.25, 0.25]], "relaxed_in": "r²SCAN+rVV10", "starting_structure": "a measured one from the Crystallography Open Database"}, "ground_state": {"method": "r²SCAN+rVV10", "program": "dft", "energy_above_hull_meV_per_atom": 0, "magnetic_order": "none"}, "notes_on_the_results": {"notes": ["The longitudinal e is largest in size along [111], at +0.04 C/m². Of that, −0.90 comes from the electrons with the atoms held, and +0.94 from the atoms' shifts, which follow the vibration at 300 cm⁻¹ (79% P and 21% In, by kinetic energy).", "A plate's most nearly longitudinal thickness vibration has a coupling k² of under 0.1%, however the plate is cut. A shear thickness vibration's k² is under 0.1% in any cut.", "In a film that its substrate holds in the plane, the transverse coefficient e₃₁,f, which is the charge on its faces for a stretch in the plane, is up to 0.04 C/m² in size, with the film's normal along [001]. The harvesting figure e₃₁,f²/ε is under 0.1 GPa.", "In size, the largest longitudinal d is 0.5 pC/N, along [111]. The largest voltage coefficient g of a plate with electrodes on its faces, which is d over the free crystal's permittivity, both along its normal, is 4.3 mV m/N, along [111]. The largest shear coefficient of any cut is 0.8 pC/N in size, with the field along [001], and the shear in the plane normal to the field. The crystal isn't polar, so an equal pressure on all sides gives no polarisation.", "No total e here reaches 0.1 C/m², and two programs' values can differ by 0.02 C/m², so e and the figures that follow from it are rough.", "The remaining notes are on the crystal's structure and ground state.", "At its size, the gap in r²SCAN+rVV10 is typically 20 to 40% too narrow, by our tests, and can be under half the real one."]}, "run_times": {"this_property": ["r²SCAN+rVV10 finite-difference Γ-point phonons with their ground state (2 atoms, 432 k-points): 15 s on 4 vCPUs (Intel Xeon).", "r²SCAN DFPT permittivity and Born charges with their ground state (2 atoms, 432 k-points, 1,536-point k-mesh for the field's response in a reduced basis): 64 s on 4 vCPUs (Intel Xeon).", "r²SCAN+rVV10 single point with Berry-phase polarisation, 3 runs (2 atoms, 8×8×8 k-mesh): 8 to 16 s each on 4 vCPUs (AMD EPYC), summing to 40 s.", "Together these used 7.9 vCPU-minutes."]}}